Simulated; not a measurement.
{"formula": "Sr3WO6", "space_group": "R-3", "property": "point defect", "of": {"defect": "V on W's site", "site": ["W", "3a", 0, 0, 0]}, "method": {"name": "r²SCAN supercell at one k-point, searched from several starting structures in PBEsol, relaxed in VASP, given its energies by single points in our DFT code, corrected for its size, and set against HSE06's band edges", "program": "VASP 6.6.1 for the supercells' structures, with our DFT code for their energies, our DFT code for the band edges and the permittivity, and pydefect 0.10.1 for the correction", "known_error": "Twenty-nine levels of Ti to Cu, nearly all in tetrahedral semiconductors, were 0.2 eV from measured ones on average, but both in gaps of over 3.5 eV were 0.8 too high; formation energies were 0.5 eV off for Schottky and Frenkel pairs, nearly all in halides, and a like calculation of neutral oxygen vacancies was 0.8 eV off. All those tests but the oxygen vacancies' had VASP's energies for the supercells, and not our DFT code's. The cells weren't relaxed again in our DFT code, which would usually change the energies only slightly. A capture's relaxation and emission peak are more sensitive to that."}, "notes": ["Where V has a partly filled d or f shell, its levels are less sure, since r²SCAN misplaces such a shell.", "The remaining notes are on the crystal's structure and ground state.", "In a wide-gap oxide of Ti, V, Nb, Ta, Mo or W, the gap in r²SCAN is typically 0 to 15% below the measured edge of absorption, by our tests."], "caution": "Some of these results are doubtful; see the notes after them.", "values": {"host_band_gap_eV": 4.73, "stable_charges": [1, -1, -2], "further_charges_may_be_stable": true, "transition_levels": [{"charges": "+1/-1", "above_valence_band_eV": 1.46, "below_conduction_band_eV": 3.27}, {"charges": "-1/-2", "above_valence_band_eV": 4.06, "below_conduction_band_eV": 0.68}], "formation_energy_with_fermi_level_at_valence_band_top_eV": {"+1": 1.2, "0": 2.69, "-1": 4.12, "-2": 8.18}, "formation_energy_with_fermi_level_in_mid_gap_eV": 1.76, "growth_for_these_energies": {"favours_the_defect": "most", "chemical_potentials_from_elements_at_0_K_eV": {"V": -8.64, "W": -8.56}, "in_equilibrium_with": ["O₂ gas at 1000 K and 1 bar", "solid SrO from the Materials Project", "solid Sr₃V₂O₈ from the Materials Project"]}, "unpaired_electrons": {"+1": 0, "-1": 0, "-2": 1}, "capture_of_a_carrier": {"charge_before": 0, "captures": "electron", "zero_phonon_line_eV": 3.3, "relaxation_energy_eV": 1.32, "mean_phonon_energy_meV": 53, "huang_rhys_factor": 24.7, "classical_barrier_to_nonradiative_capture_eV": 0.75, "emission_peak_if_radiative_eV": 1.99, "emission_width_at_300_K_eV": 0.71}}, "structure": {"cell": {"a": 9.828, "c": 11.479}, "sites": [["Sr", "18f", 0.0403, 0.2696, 0.2061], ["W", "3a", 0, 0, 0], ["W", "3b", 0, 0, 0.5], ["O", "18f", 0.0256, 0.1707, 0.9013], ["O", "18f", 0.0259, 0.1764, 0.4071]], "relaxed_in": "r²SCAN", "starting_structure": "a calculated one from the Alexandria database"}, "ground_state": {"method": "r²SCAN", "program": "our DFT code", "energy_above_hull_meV_per_atom": 22, "magnetic_order": "none"}, "notes_on_the_results": {"notes": ["Charges from +3 to −2 were calculated, in a supercell of 60 atoms whose images lie 9.8 Å apart. There, at one mean-value k-point, away from Γ, VASP relaxed 26 defect structures with PBEsol, and then, with r²SCAN, the best at each charge that the defect held. A relaxation stops, often at its first step in the second functional, once it is predicted to gain under 4 meV more in the first or 8 meV in the second, and that gain is counted. One that runs out of steps may have up to 50 meV left. The size correction (after Kumagai and Oba) uses a static permittivity of 11.9 to 13.5 by axis. Of two sites it is on the one that is lowest at a charge of −1, by 0.27 eV in PBEsol. Its other charges were started only there, and on another site its levels may differ.", "Aligned by the mean electrostatic potential, HSE06's valence-band top lies 0.72 eV below r²SCAN's, and its conduction-band bottom 0.42 eV above r²SCAN's, whose gap is 3.59 eV with the supercell's settings. These values leave out spin–orbit coupling, which narrows the ground state's gap by 0.06 eV. Unless it is said below, a deep level stays put while those edges move, so its depth changes by that edge's shift.", "The formation energies and levels are from single points in our DFT code with r²SCAN, at the same k-point, on the structures that VASP relaxed: the perfect cell's and the defect's at charges of +2, +1, 0, −1 and −2. The elements' energies are our DFT code's too, as the chemical potentials are. The structures, the spins, the orbitals that decide which states count and the relaxation that follows a capture are VASP's. So are r²SCAN's own gap and band edges above, and the energy by which the perfect crystal traps a carrier, which therefore compares only roughly with the energies here. Any other structure's energy is VASP's, plus the two codes' difference at the nearest of those charges.", "The level (+1/−1) takes more than one electron at once, but there the charge 0 lies 0.03 eV higher, so near that a negative U isn't shown.", "At a charge of −1, it has 6 O at 1.90 to 1.94 Å, where W had 6 O at 1.93 Å. At a charge of −2, with one unpaired electron and 93% of the atoms' spin on one V, it has 6 O at 1.96 to 2.00 Å, where W had 6 O at 1.93 Å. At a charge of +1, it has 6 O at 1.75 to 2.13 Å, where W had 6 O at 1.93 Å, and lies 0.4 Å off the site, and 2 O atoms have moved 0.6 to 0.7 Å off their sites, and two O have formed a bond of 1.51 Å. At a charge of +2, with one unpaired electron and 89% of the atoms' spin on two O, it has 4 O at 1.71 to 1.81 Å, where W had 6 O at 1.93 Å (of which 2 O are now 2.24 to 2.48 Å away), and lies 0.5 Å off the site, and one O atom has moved 1.0 Å off its site, and two O have formed a bond of 1.34 Å.", "At a charge of 0 the defect can capture an electron from the conduction-band bottom, which frees 3.30 eV. The atoms then move, by 3.1 amu^½ Å in mass-weighted distance, and give 1.32 eV to phonons, so the emission peaks at 1.99 eV. Of that relaxation, 0.37 eV is the correction for the cell's size, mostly for the ions' polarisation beyond it. The motion and its forces are only those within the cell. By the forces that set off that motion, the phonons' mean energy is 53 meV, and so the Huang–Rhys factor is 25. That makes the band 0.62 eV wide at half its height in the cold, and 0.71 eV at 300 K. The two states' parabolas cross 0.75 eV up, which is the classical barrier to capture without light. Any error in HSE06's gap passes into these energies. This capture is at the level (0/−1), 1.43 eV above the valence-band top and 3.30 eV below the conduction-band bottom. That isn't among the levels above, since the state at a charge of 0 misses being stable by 0.03 eV where it comes nearest. In that state, with one unpaired electron and 88% of the atoms' spin on two O, it has 6 O at 1.80 to 2.05 Å, where W had 6 O at 1.93 Å. Stiff modes rule the phonons' mean energy, so the Huang–Rhys factor is a lower bound. This isn't the light of a transition within V's own d or f shells, which wasn't calculated. The electron is taken from its band's edge, though by this method it first traps itself in this crystal, by 0.57 eV, which would lower the zero-phonon line by as much. In our tests in GaN, this method's emission peaks were 0.15 to 0.9 eV too low.", "At a charge of +2 the last hole lies on the host, is repelled by the defect, and is bound by less than the valence-band top moves from r²SCAN to HSE06, so that charge isn't counted. Whether a charge more positive than +1 is stable isn't known, since that turns on an energy that this method can't give.", "These numbers aren't settled, and are only for information. With the Fermi level at the valence-band top, the formation energy came out at 0.55 eV at a charge of +2. Counted from the valence-band top, the runs put the level (+2/+1) at 0.65 eV.", "O₂ is taken as no richer than at 1000 K and 1 bar, and all else is at 0 K. With the Fermi level less than 0.64 eV below the conduction-band bottom its energy is below zero, so it would form until it had pushed the Fermi level back.", "By this method, the last electron at a charge of −2 is bound hardly more deeply, if at all, than one that traps itself in the perfect crystal, which gains 0.57 eV with its self-interaction avoided. So it may belong or pass to the host, and that charge may not be stable. This V has no valence electron left to give once the defect's charge is −1, so at +1 the further holes are on the host's atoms. Only the nearest neighbours are listed, so longer bonds may be left out. In such a compound of W, HSE06's gap may be too wide as well as too narrow, and the levels' depths err with it. The edges' error also passes into the formation energies of charged states, and of those with a shallow or localised carrier.", "The remaining notes are on the crystal's structure and ground state.", "The crystal lies 22 meV per atom above another structure of this formula, one from the Materials Project in space group P1."]}, "run_times": {"this_property": ["Our DFT code, r²SCAN single point (20 atoms, 32 k-points): 9 s on 4 vCPUs (Intel Xeon).", "Our DFT code, HSE06 single point with band energies (20 atoms, 3×3×3 k-mesh, bands at 1 k-point): 35 s on 16 vCPUs (AMD EPYC).", "Our DFT code, r²SCAN single point with band energies (20 atoms, 54 k-points, bands at 4 k-points): 16 s on 4 vCPUs (Intel Xeon).", "Our DFT code, r²SCAN DFPT Γ-point phonons, permittivity and Born charges with their ground state (20 atoms, 32 k-points, further k-points of its own for the field's response): 34 s on 16 vCPUs (AMD EPYC).", "pydefect, finite-size charge corrections, 30 runs: 2 to 4 s each on 4 vCPUs (Intel Xeon), summing to 63 s.", "Our DFT code, r²SCAN single point, 6 runs (60 atoms, 1 k-point): from 16 s to 71 s (spin-polarised, charged cell) on 4 vCPUs (Intel Xeon), summing to 4.1 min.", "Its runs, timed or not, include those on the perfect crystal, and any on an element, but not those behind its hull of competing phases."]}}